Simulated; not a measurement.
{"material": "amorphous Ge₄₀Sb₁₄Te₄₆", "family": "selector and phase-change alloys", "design": {"base": "Te", "second": "Ge", "second_percent": 40, "third": "Sb", "third_percent": 14, "fourth": null, "fourth_percent": 0}, "nominal_atomic_percent": {"Ge": 40.0, "Sb": 14.0, "Te": 46.0}, "method": "One cell of this glass, which learned potentials quenched from the melt and DFT then relaxed. One cell's values scatter about the glass's. The melts were cooled under a load, which was chosen to bring six trial glasses near their measured densities. So fast a quench leaves more disorder than a real glass has, and the composition may really crystallise or unmix. VASP then calculated the cells in r²SCAN+rVV10 at one k-point, without spin. A cell counts as relaxed if no force is over 0.15 eV/Å. A learned potential proposes how the ions follow a strain or a field, and directions in which it slides are pinned. That can leave one cell's modulus a fifth too high. The moduli are Voigt's averages, an upper bound. Neighbours are counted within 0.4 Å of the sum of their covalent radii but not across four-membered rings, and their means are over the atoms. The mean bond length averages each kind of bond's median. The formation energy is from the elements' crystals and molecules, whose runs had their own cutoff and k-meshes, with no correction. The electrons' responses are plain r²SCAN's. The spectrum is of independent electrons on a finer mesh, with the empty bands raised by HSE06's shift. Tauc's line is fitted where α is 100,000 to 400,000 per cm. The index is at 1550 nm, from that spectrum alone. The index leaves out the defects' absorption, below the Tauc gap or under 0.25 eV in r²SCAN. A nearly gapless cell's index can be a fifth from the others'.", "check_against_measurements": {"summary": "Against measurements on chalcogenide films and glasses, this method's mean error, and its root-mean-square error in a change, were: density 3% low and 4% (32 cases, and 1 with no value); Young's modulus 14% low and 20% (32 cases); index 7% high and 11% (18 cases); dielectric constant κ 4% high and 24% (8 cases, and 2 with no value); Tauc gap 22% low and 29% (27 cases). Over amorphous materials of all sorts, they were 1% high and 2% for 50 bond lengths, and 1% high and 13% for 53 coordination numbers. Between like materials the Tauc gap did no better than predicting no change. There were too few cases to judge dielectric constant κ. No formation energy or thermal conductivity was compared.", "properties": {"density": {"bar": "met", "least_change_taken_as_resolved": "10%"}, "Young's modulus": {"bar": "missed, with an error in a change of 20%, against a bar of 13% and 44% for predicting no change", "least_change_taken_as_resolved": "22%"}, "refractive index": {"bar": "missed, with an error in a change of 11%, against a bar of 3.5% and 22% for predicting no change", "least_change_taken_as_resolved": "13%"}, "mean bond length": {"bar": "missed, with an error in a change of 2.7% among films, against a bar of 2% and 22% for predicting no change", "least_change_taken_as_resolved": "4%"}, "mean coordination number": {"bar": "missed, with an error in a change of 13% (15% among films), against a bar of 10% and 69% for predicting no change", "least_change_taken_as_resolved": "17%"}}, "failed": {"Tauc gap, between like materials": "an error in a change of 29%, against a bar of 9% and 24% for predicting no change"}}, "atoms_in_the_cell": {"Ge": 40, "Sb": 14, "Te": 46}, "density_g_per_cm3": 5.633, "youngs_modulus_gpa": 30.663, "mean_coordination": 2.92, "mean_bond_length_angstrom": 2.712, "formation_energy_ev_per_atom": 0.067, "bulk_modulus_gpa": 23.921, "shear_modulus_gpa": 11.919, "failures": [], "structure_from_the_learned_potential": {"cubic_cell_side_angstrom": 14.547, "positions_angstrom": {"Ge": [[11.088, 7.189, 7.119], [10.148, 10.998, 8.38], [5.719, 8.164, 1.693], [11.197, 13.691, 5.604], [7.868, 4.117, 14.338], [10.026, 7.369, 1.75], [11.441, 11.287, 10.507], [2.876, 0.546, 0.224], [2.675, 7.831, 12.86], [4.586, 4.733, 12.709], [1.149, 6.449, 2.659], [0.219, 0.661, 5.154], [0.699, 3.845, 13.894], [7.779, 5.271, 7.743], [9.356, 12.788, 6.936], [6.371, 0.728, 1.954], [2.627, 10.283, 0.861], [3.023, 3.063, 5.165], [4.837, 8.684, 13.894], [6.573, 0.997, 12.807], [14.331, 5.056, 11.836], [11.079, 10.893, 2.679], [5.101, 4.023, 10.284], [5.407, 3.759, 5.126], [13.752, 10.641, 9.998], [10.247, 0.344, 3.674], [0.233, 8.531, 9.224], [11.679, 4.14, 1.426], [9.432, 9.742, 4.294], [14.079, 1.3, 1.24], [0.557, 11.257, 11.932], [13.786, 4.279, 5.917], [4.032, 13.641, 3.738], [2.394, 11.177, 7.584], [4.254, 7.208, 7.569], [6.979, 2.668, 3.517], [12.187, 14.348, 2.095], [14.209, 4.722, 8.5], [2.536, 5.539, 13.784], [3.627, 13.563, 11.786]], "Sb": [[14.063, 0.102, 9.228], [6.636, 13.056, 9.396], [3.457, 9.515, 4.668], [10.572, 9.885, 12.63], [4.871, 0.68, 10.138], [8.18, 11.368, 13.479], [8.076, 0.437, 7.754], [9.662, 1.879, 9.786], [2.672, 7.794, 10.175], [8.326, 7.107, 5.829], [7.654, 11.619, 5.224], [3.228, 14.215, 7.903], [14.196, 13.259, 13.556], [9.805, 5.533, 3.759]], "Te": [[10.237, 5.733, 14.189], [4.807, 13.24, 14.085], [6.246, 3.155, 7.475], [12.004, 13.809, 11.07], [0.47, 9.152, 13.484], [5.243, 14.501, 5.99], [1.663, 2.074, 7.286], [11.23, 12.444, 0.48], [0.88, 8.881, 6.751], [5.109, 9.763, 7.183], [1.526, 0.556, 12.255], [3.48, 5.849, 1.675], [8.453, 1.242, 0.287], [12.253, 8.736, 1.724], [13.891, 5.69, 0.761], [10.108, 4.395, 8.508], [12.373, 1.029, 7.049], [1.012, 9.118, 2.797], [9.517, 8.015, 10.858], [12.768, 6.859, 9.402], [4.999, 10.677, 2.603], [8.466, 13.468, 11.46], [7.283, 4.968, 2.305], [6.157, 6.52, 9.499], [1.255, 12.633, 1.316], [12.968, 12.462, 4.063], [5.481, 6.437, 5.091], [13.341, 2.46, 3.654], [12.598, 6.537, 5.03], [4.867, 2.657, 14.343], [8.196, 13.338, 2.966], [11.491, 9.781, 6.487], [1.658, 5.342, 5.192], [2.874, 11.262, 10.735], [9.201, 2.399, 4.93], [1.943, 5.022, 10.057], [12.086, 2.167, 14.206], [8.102, 9.578, 9.069], [6.42, 6.497, 13.293], [13.185, 3.111, 10.358], [8.273, 9.296, 1.412], [6.048, 10.17, 12.086], [7.633, 3.22, 11.314], [2.476, 1.33, 3.277], [2.099, 12.021, 4.912], [14.202, 12.117, 7.909]]}}, "structure_relaxed_by_dft": {"cubic_cell_side_angstrom": 14.564, "positions_angstrom": {"Ge": [[11.085, 7.103, 7.15], [10.183, 10.819, 8.274], [5.6, 7.735, 1.157], [11.159, 13.761, 5.507], [7.754, 4.09, 14.421], [10.075, 7.308, 1.784], [11.447, 11.141, 10.383], [2.259, 0.752, 0.357], [2.478, 8.034, 12.915], [4.569, 4.867, 12.771], [1.083, 6.826, 2.892], [0.52, 0.483, 4.96], [0.536, 4.361, 13.978], [7.754, 5.292, 7.812], [9.439, 12.756, 6.95], [6.426, 0.666, 2.11], [3.365, 11.167, 0.575], [3.076, 3.047, 5.265], [4.473, 9.27, 13.887], [6.608, 1.03, 12.907], [14.024, 5.199, 11.832], [10.994, 10.998, 2.699], [5.085, 4.008, 10.379], [5.452, 3.774, 5.19], [13.817, 10.687, 9.933], [10.274, 0.478, 3.564], [0.265, 8.543, 9.175], [11.699, 4.183, 1.436], [9.405, 9.695, 4.355], [0.275, 2.336, 0.914], [0.387, 11.305, 12.005], [13.796, 4.02, 5.917], [4.192, 13.448, 3.822], [2.656, 10.888, 7.517], [4.203, 7.127, 7.532], [7.043, 2.628, 3.633], [12.504, 14.435, 2.011], [14.125, 4.677, 8.541], [2.575, 5.753, 13.916], [3.55, 13.662, 11.971]], "Sb": [[13.917, 0.025, 9.056], [6.747, 12.938, 9.571], [3.396, 9.514, 4.076], [10.584, 9.875, 12.626], [4.935, 0.55, 10.222], [8.068, 11.165, 13.526], [8.129, 0.326, 7.861], [9.647, 1.817, 9.882], [2.629, 7.707, 10.223], [8.445, 7.047, 5.801], [7.655, 11.623, 5.311], [3.352, 14.012, 7.978], [13.84, 13.419, 13.366], [9.984, 5.371, 3.78]], "Te": [[10.256, 5.667, 14.195], [4.805, 13.397, 14.251], [6.26, 3.137, 7.544], [11.735, 13.769, 10.765], [0.05, 9.014, 13.267], [5.376, 14.382, 6.098], [1.819, 1.835, 7.296], [11.138, 12.501, 0.44], [0.968, 8.813, 6.677], [5.1, 9.63, 7.116], [1.379, 0.607, 12.176], [3.231, 5.57, 1.883], [8.464, 1.216, 0.381], [12.244, 8.844, 1.866], [13.778, 6.033, 0.984], [10.072, 4.421, 8.676], [12.32, 1.088, 6.925], [1.469, 9.449, 1.979], [9.535, 7.849, 11.009], [12.774, 6.898, 9.46], [5.254, 10.948, 2.497], [8.453, 13.492, 11.714], [7.399, 4.958, 2.397], [6.068, 6.5, 9.604], [0.741, 13.192, 1.248], [12.911, 12.322, 4.155], [5.558, 6.437, 5.104], [13.674, 2.328, 3.452], [12.682, 6.384, 5.125], [4.972, 2.83, 14.378], [8.234, 13.336, 3.05], [11.566, 9.663, 6.36], [1.596, 5.183, 5.346], [2.801, 11.357, 11.024], [9.187, 2.362, 5.152], [1.751, 5.011, 10.251], [12.375, 1.957, 14.442], [8.226, 9.252, 8.959], [6.545, 6.502, 13.471], [13.106, 3.081, 10.482], [8.167, 9.075, 1.421], [6.084, 9.999, 11.888], [7.622, 3.173, 11.402], [2.724, 1.22, 3.381], [2.185, 11.973, 4.962], [14.217, 12.108, 7.771]]}}, "run_times": ["melt and quench on a learned NEP in LAMMPS, and an anneal on PET-MAD-S 1.6, 6 runs (100 atoms): 1,228 to 1,309 s each on 4 vCPUs (AMD EPYC).", "r²SCAN+rVV10 relaxation in VASP, 6 runs (100 atoms): 443 to 1,121 s each on 16 vCPUs (AMD EPYC, Intel Xeon).", "r²SCAN response to a field in VASP, with no result, 2 runs: 130 to 3,822 s each on 16 vCPUs (AMD EPYC, Intel Xeon).", "r²SCAN+rVV10 elastic constants in VASP, 6 runs (100 atoms): 676 to 1,178 s each on 16 vCPUs (AMD EPYC, Intel Xeon).", "HSE06 levels in VASP, 4 runs (100 atoms): 164 to 248 s each on 16 vCPUs (AMD EPYC, Intel Xeon).", "r²SCAN optical spectrum in VASP, 4 runs (100 atoms): 377 to 651 s each on 16 vCPUs (AMD EPYC, Intel Xeon).", "r²SCAN response to a field in VASP, 2 runs (100 atoms): 3,692 to 4,133 s each on 16 vCPUs (AMD EPYC).", "r²SCAN+rVV10 force constants in VASP, 2 runs (100 atoms): 469 to 516 s each on 16 vCPUs (Intel Xeon)."]}